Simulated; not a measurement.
{"property": "formation energy and charge levels of a defect in a 2D semiconductor or insulator", "host": "monolayer WSSe (Janus 2H)", "formula": "WSSe", "defect": "Ge on a site of S", "symbol": "Ge_S", "series": ["Atoms on a site of S, in monolayer WSSe, with what is put in changing", "Monolayers with Ge on the site of an anion, with the host changing"], "method": "Plane-wave PAW DFT in our DFT code, on a free-standing monolayer that repeats only in its plane, with no symmetry and no vibrations. r²SCAN+rVV10 made 79 rough relaxations in a cell of 48 sites at one k-point, from different sites, remade bonds, random moves and net spins, and from the lowest neutral shapes among 120 relaxations in a learned potential. The search had no starts from the learned potential PET-MAD. In 3,051 other cases its starts gave a neutral form over 0.1 eV (4% of a typical gap) below the other first starts' in 1.0%, and such a form of another defect in 2.4%. That test covered only neutral states. r²SCAN+rVV10 relaxed the lowest few at each charge in the main cell of 108 sites at Γ, and HSE06, which has no dispersion here, relaxed the lowest few of those, and each charge's shape at the next. r²SCAN+rVV10 also tried HSE06's lowest. rev-vdW-DF2 relaxed only r²SCAN+rVV10's lowest, or failing that HSE06's. Each of these three functionals has its own lattice, which is held. Forces were brought under 0.025 eV/Å. The charges from −2 to +2 were tried. The screened hybrid is a single point on HSE06's structure. It is r²SCAN with a share of exact exchange that follows the sheet's calculated screening, from 7% at short range to 100% at long range. Spin–orbit coupling is only in the values that name it, which are single points with any moment along the normal. Each listed charge's lowest state in the main cell was tested by our DFT code's search for lower electronic states. A charged cell is corrected to a lone defect by our own form of the dielectric-slab correction (after Komsa and others, Phys. Rev. X 4, 031044), with r²SCAN+rVV10's static polarisabilities and the far atoms' potentials.", "lab_check_and_known_error": "This kind missed its lab check for levels, sites and ionisation energies, and passed it for the type of doping. The levels were measured by tunnelling in Mo and W dichalcogenides on substrates, while these sheets are free, and are themselves uncertain by 0.1 to 0.35 eV. With spin–orbit shifts added, HSE06's one-electron levels missed 21 measured depths by 0.30 eV on average (14% of the gap, against a mark of 10%), mostly by being shallower, and ordered 87% of clearly different pairs rightly. Its charge transition levels missed 12 by 0.29 eV (15%), the screened hybrid's by 0.27 (14%), and both ordered only 55% rightly. HSE06 had the measured type of doping in 24 of 26 cases, and the site, shape or spin in 10 of 14, some of them measured on thicker crystals, and two hosts' ionisation energies missed by 3% on average. Before doubtful measurements were set aside those were 25 of 29, 10 of 15 and, for three hosts, 6%. No formation energy was checked against a measurement. In r²SCAN+rVV10, and mostly in Mo and W dichalcogenides, a cell about twice as large moved formation energies and levels by 0.02 eV on average (under 1% of the mean energy or gap), though a shallow carrier's can move by 0.2. In that functional VASP repeated 49 formation energies to 0.02 eV on average (0.7% of their mean size), and 99 levels to under 0.01 eV (0.3% of the gap). In 59 cases from across this kind, a search with three times the starts found an HSE06 state that was over 0.1 eV lower (4% of a typical gap) at 10 of 195 charges, by up to 0.85 eV, though at none in a Mo or W dichalcogenide.", "definitions": "A defect counts as named while its guests stay near their sites and no other atom leaves its own by most of a bond. Other defects of the same atoms, such as swaps, weren't searched in full. Charge transition levels are thermodynamic, between the lowest shapes and spins found at each charge, and include the weakly screened energy of charging a sheet in vacuum. Of the band gaps, only the screened hybrid's and G₀W₀'s have that energy too, so a level just beyond another method's edge (a negative depth) can be inside a free sheet's gap. The screened hybrid's depths can be a few tenths of an eV too large, as its gap is mostly wider than G₀W₀'s and lacks spin–orbit coupling. A substrate or a dielectric would narrow the gap, and make donors and acceptors shallower. A carrier spreads over the cell if its mean weight on the outer half of the atoms is over 60% of that on all. A charge that is only such a carrier isn't counted, and a method that doesn't hold a charge has no value for its levels. A defect that is positive at mid-gap acts as a donor, and one that is negative as an acceptor, while a neutral one may still be a deep trap. There two charges are given where a level lies within 0.1 eV, and a neutral defect's spread carrier counts as given up. The screening length is 2π times the in-plane polarisability. One-electron levels are Kohn–Sham eigenvalues above that method's valence band, aligned by the far atoms with no charge correction. They're among the ten bands on either side of the last filled one, less those that spread over the cell. Without spin or spin–orbit coupling each holds two electrons. HSE06's solid reservoirs have r²SCAN+rVV10's cells, which are scaled to its own minimum unless they hold layers, chains or molecules. In a limit that is rich in one of the host's elements, the monolayer sets the other's, and no further compound is considered. A method in which the monolayer is unstable against its elements has no such limits. Heights count from the bent sheet, and nearest atoms are in Å from the defect's middle, with z along the normal. Moments are Hirshfeld's. A small v is a vacancy.", "notes": ["Ge_S(0) has another spin within 0.05 eV in HSE06, so its spin is undecided.", "In r²SCAN+rVV10 the level to the charge +2 lies well inside the valence band, and isn't listed.", "In HSE06 the charge +1 is stable over less than 0.15 eV, which is within the method's error.", "In the screened hybrid the charge -2 is stable over less than 0.15 eV, which is within the method's error."], "host_values": {"vacuum": "Energies count from the mean of the two faces' vacuum levels. In HSE06 that of the S face, at positive z, lies 0.74 eV above the Se face's.", "lattice_constants_Å": {"HSE06": [3.222], "r²SCAN+rVV10": [3.234], "rev-vdW-DF2": [3.238]}, "bonds_in_HSE06_Å": {"W–S": [2.41], "W–Se": [2.52]}, "band_gap_eV": {"HSE06": 2.24, "screened hybrid": 2.76, "r²SCAN+rVV10": 1.85, "rev-vdW-DF2": 1.74, "r²SCAN+rVV10 with spin–orbit coupling": 1.58, "G₀W₀ from r²SCAN, on HSE06's structure": 2.54}, "valence_band_from_the_vacuum_eV": {"HSE06": -5.82, "screened hybrid": -6.12, "r²SCAN+rVV10": -5.67, "rev-vdW-DF2": -5.64, "r²SCAN+rVV10 with spin–orbit coupling": -5.43}, "static_screening_length_in_r²SCAN+rVV10_Å": 41.2, "formation_energy_eV_per_formula_unit": {"HSE06": -2.31, "r²SCAN+rVV10": -2.05, "rev-vdW-DF2": -1.95}}, "formation_energy_when_neutral_eV": {"from diamond-structure Ge and α-S": {"HSE06": 3.85, "r²SCAN+rVV10": 3.87, "rev-vdW-DF2": 3.56}}, "charge_with_the_Fermi_level_at_mid_gap": {"HSE06": "0 or -1", "screened hybrid": "0 or -1", "r²SCAN+rVV10": "0 or -1", "rev-vdW-DF2": "0 or -1"}, "charges_stable_within_the_gap": {"HSE06": [1, 0, -1], "screened hybrid": [1, 0, -1, -2]}, "charge_transition_levels": [{"transition": "(+1/0)", "from_the_vacuum_eV": {"HSE06": -5.74, "screened hybrid": -5.79, "r²SCAN+rVV10": -5.77, "rev-vdW-DF2": -5.69, "r²SCAN+rVV10 with spin–orbit coupling": -5.72}, "above_the_valence_band_eV": {"HSE06": 0.07, "screened hybrid": 0.33, "r²SCAN+rVV10": -0.1, "rev-vdW-DF2": -0.05, "r²SCAN+rVV10 with spin–orbit coupling": -0.3}, "below_the_conduction_band_eV": {"HSE06": 2.17, "screened hybrid": 2.44, "r²SCAN+rVV10": 1.95, "rev-vdW-DF2": 1.79, "r²SCAN+rVV10 with spin–orbit coupling": 1.88}}, {"transition": "(0/-1)", "from_the_vacuum_eV": {"HSE06": -4.76, "screened hybrid": -4.78, "r²SCAN+rVV10": -4.81, "rev-vdW-DF2": -4.71, "r²SCAN+rVV10 with spin–orbit coupling": -4.77}, "above_the_valence_band_eV": {"HSE06": 1.06, "screened hybrid": 1.33, "r²SCAN+rVV10": 0.86, "rev-vdW-DF2": 0.93, "r²SCAN+rVV10 with spin–orbit coupling": 0.66}, "below_the_conduction_band_eV": {"HSE06": 1.18, "screened hybrid": 1.43, "r²SCAN+rVV10": 0.99, "rev-vdW-DF2": 0.81, "r²SCAN+rVV10 with spin–orbit coupling": 0.92}}, {"transition": "(-1/-2)", "from_the_vacuum_eV": {"HSE06": -3.42, "screened hybrid": -3.45, "r²SCAN+rVV10": -3.47, "rev-vdW-DF2": -3.64, "r²SCAN+rVV10 with spin–orbit coupling": -3.48}, "above_the_valence_band_eV": {"HSE06": 2.4, "screened hybrid": 2.67, "r²SCAN+rVV10": 2.2, "rev-vdW-DF2": 2.0, "r²SCAN+rVV10 with spin–orbit coupling": 1.95}, "below_the_conduction_band_eV": {"HSE06": -0.16, "screened hybrid": 0.09, "r²SCAN+rVV10": -0.35, "rev-vdW-DF2": -0.25, "r²SCAN+rVV10 with spin–orbit coupling": -0.37}}], "agreement_of_the_methods": "HSE06, r²SCAN+rVV10 and rev-vdW-DF2 agree on the sign of the formation energy from the elements, and span 0.31 eV, or 8% of the largest. HSE06, screened hybrid, r²SCAN+rVV10 and rev-vdW-DF2 agree on its charge at mid-gap, though a level lies close to there. From the vacuum, the 4 functionals' (+1/0) levels span 0.10 eV, or 4% of HSE06's gap. From the vacuum, the 4 functionals' (0/-1) levels span 0.10 eV, or 4% of HSE06's gap. From the vacuum, the 4 functionals' (-1/-2) levels span 0.22 eV, or 10% of HSE06's gap.", "states": [{"charge": 1, "method": "HSE06", "net_spin_μB": 1, "structure": "One Ge lies 0.66 Å outwards and 0.29 Å sideways from a site of S, with 3 W at 2.80 (×2) and 3.05 Å.", "largest_moments_μB": ["W 0.27", "W 0.26", "Ge 0.22", "W -0.06"], "Bader_charges_e": ["Ge +0.36"], "one_electron_levels_in_the_gap_eV": {"HSE06": ["0.04: up, filled, 61% on W, 16% on Se, 14% on S, 9% on Ge", "0.81: up, empty, 49% on W, 21% on Ge, 16% on S, 14% on Se", "0.88 (×2): down, empty, 50% on W, 22% on Ge, 15% on S, 14% on Se"], "r²SCAN+rVV10 with spin–orbit coupling": ["0.22: empty", "0.30 (×2): empty"]}, "charge_correction_eV": 0.78, "nearest_atoms": ["Ge 0.00 0.00 2.22", "W 0.00 -2.08 -0.01", "W -1.60 0.58 -0.01", "W 1.60 0.59 -0.01", "S -1.58 2.42 1.57", "S 1.58 2.43 1.57", "S 1.58 -2.99 1.56", "S -1.58 -2.99 1.56", "S 3.19 -0.29 1.57", "S -3.19 -0.30 1.57", "Se 0.00 -0.28 -1.72"], "next_states_found": [{"higher_by_eV": {"HSE06": 0.21}, "net_spin_μB": 3, "structure": "One Ge lies 0.30 Å outwards from a site of S, with 3 W at 2.63 Å."}, {"higher_by_eV": {"HSE06": 0.27}, "net_spin_μB": 1, "structure": "One Ge lies 0.11 Å inwards and 0.05 Å sideways from a site of S, with 3 W at 2.43, 2.46 and 2.50 Å."}]}, {"charge": 0, "method": "HSE06", "net_spin_μB": 2, "structure": "One Ge lies 0.54 Å outwards from a site of S, with 3 W at 2.79 Å.", "largest_moments_μB": ["Ge 0.44", "W 0.32", "W 0.32", "W 0.32"], "Bader_charges_e": ["Ge +0.19"], "one_electron_levels_in_the_gap_eV": {"HSE06": ["0.16 (×2): up, filled, 56% on W, 16% on Se, 14% on Ge, 14% on S", "1.16 (×2): down, empty, 50% on W, 22% on Ge, 14% on S, 14% on Se"], "r²SCAN+rVV10 with spin–orbit coupling": ["0.55 (×2): empty"]}, "nearest_atoms": ["Ge 0.00 0.00 2.12", "W 0.00 -1.83 0.02", "W -1.59 0.92 0.02", "W 1.59 0.92 0.02", "S 3.18 0.00 1.58", "S -3.18 0.00 1.58", "S -1.59 -2.75 1.58", "S -1.59 2.75 1.58", "S 1.59 -2.75 1.58", "S 1.59 2.75 1.58", "Se 0.00 0.00 -1.68"], "next_states_found": [{"higher_by_eV": {"HSE06": 0.04}, "net_spin_μB": 0, "structure": "One Ge lies 0.13 Å inwards from a site of S, with 3 W at 2.45 Å."}, {"higher_by_eV": {"HSE06": 0.09}, "net_spin_μB": 2, "structure": "One Ge lies 0.20 Å outwards and 0.08 Å sideways from a site of S, with 3 W at 2.52, 2.59 and 2.62 Å."}]}, {"charge": -1, "method": "HSE06", "net_spin_μB": 1, "structure": "One Ge lies 0.13 Å outwards from a site of S, with 3 W at 2.53 Å.", "largest_moments_μB": ["Ge 0.58", "W 0.07", "W 0.07", "W 0.07"], "Bader_charges_e": ["Ge -0.02"], "one_electron_levels_in_the_gap_eV": {"HSE06": ["0.22: up, filled, 41% on W, 36% on Ge, 16% on S, 7% on Se", "0.26 (×2): up, filled, 59% on W, 16% on Se, 13% on S, 12% on Ge", "0.36 (×2): down, filled, 56% on W, 15% on Ge, 15% on Se, 13% on S", "1.70: down, empty, 46% on Ge, 32% on W, 13% on S, 9% on Se"], "r²SCAN+rVV10 with spin–orbit coupling": ["0.14: filled", "0.22: filled", "0.27: filled", "1.08: empty"]}, "charge_correction_eV": 0.75, "nearest_atoms": ["Ge 0.00 0.00 1.75", "W 0.00 -1.92 0.10", "W -1.67 0.96 0.10", "W 1.66 0.96 0.10", "Se 0.00 0.00 -1.52", "S -1.62 2.81 1.63", "S -3.25 0.00 1.63", "S -1.63 -2.81 1.63", "S 1.63 -2.81 1.62", "S 3.25 0.00 1.62", "S 1.62 2.81 1.63"], "next_states_found": [{"higher_by_eV": {"HSE06": 0.18}, "net_spin_μB": 1, "structure": "One Ge lies 0.43 Å outwards and 0.07 Å sideways from a site of S, with 3 W at 2.67 and 2.73 (×2) Å."}]}, {"charge": -2, "method": "HSE06", "net_spin_μB": 0, "structure": "One Ge lies 0.34 Å outwards from a site of S, with 3 W at 2.64 Å.", "Bader_charges_e": ["Ge -0.05"], "one_electron_levels_in_the_gap_eV": {"HSE06": ["0.82 (×3): filled, 46% on W, 29% on Ge, 13% on S, 12% on Se"], "r²SCAN+rVV10 with spin–orbit coupling": ["0.54 (×2): filled", "0.64 (×4): filled"]}, "charge_correction_eV": 3.14, "nearest_atoms": ["Ge 0.00 0.00 1.94", "W 0.00 -1.86 0.07", "W -1.61 0.93 0.07", "W 1.61 0.93 0.07", "S -1.60 2.78 1.60", "S 1.60 -2.78 1.60", "S 3.21 0.00 1.60", "S 1.60 2.78 1.60", "S -3.21 0.00 1.60", "S -1.60 -2.78 1.60", "Se 0.00 0.00 -1.61"]}], "lowest_neutral_shapes_of_the_search": [{"method": "r²SCAN+rVV10, roughly, in the small cell", "above_the_lowest_eV": 0.0, "net_spin_μB": 2, "structure": "One Ge lies 0.53 Å outwards from a site of S, with 3 W at 2.77 Å."}, {"method": "r²SCAN+rVV10, roughly, in the small cell", "above_the_lowest_eV": 0.04, "net_spin_μB": 0, "structure": "One Ge lies 0.11 Å inwards from a site of S, with 3 W at 2.45 Å."}, {"method": "r²SCAN+rVV10, roughly, in the small cell", "above_the_lowest_eV": 0.06, "net_spin_μB": 2, "structure": "One Ge lies 0.18 Å outwards and 0.08 Å sideways from a site of S, with 3 W at 2.51 and 2.59 (×2) Å."}], "run_times": ["r²SCAN+rVV10 single point in our DFT code (48 atoms): 16 s on 4 vCPUs (AMD EPYC).", "r²SCAN+rVV10 rough relaxations of the search, up to eight in turn, in our DFT code, 21 runs (48 atoms): 81 to 915 s each on 4 vCPUs (AMD EPYC 9755).", "relaxations with a learned potential, and not DFT (48 atoms): 5 s on one shared H100.", "r²SCAN+rVV10 single point in our DFT code, 6 runs (108 atoms): 33 to 182 s each on 16 vCPUs (AMD EPYC, AMD EPYC 9755).", "r²SCAN+rVV10 relaxation in our DFT code, 17 runs (108 atoms): 85 to 309 s each on 16 vCPUs (AMD EPYC 9755, Intel Xeon 6975P-C).", "HSE06 single point in our DFT code (108 atoms): 14 s on one H200.", "HSE06 relaxation in our DFT code, 14 runs (108 atoms): 13 to 42 s each on one H100.", "HSE06 search for a lower electronic state in our DFT code, 5 runs (108 atoms): 32 to 59 s each on one H100.", "r²SCAN+rVV10 search for a lower electronic state in our DFT code, 5 runs (108 atoms): 371 to 701 s each on 16 vCPUs (AMD EPYC 9755).", "screened hybrid single point in our DFT code (108 atoms): 34 s on one H200.", "screened hybrid single point with a search for a lower electronic state in our DFT code, 4 runs (108 atoms): 39 to 94 s each on one H100.", "rev-vdW-DF2 single point in our DFT code (108 atoms): 26 s on 16 vCPUs (AMD EPYC).", "rev-vdW-DF2 relaxation with a search for a lower electronic state in our DFT code, 4 runs (108 atoms): 109 to 362 s each on 16 vCPUs (AMD EPYC 9755).", "r²SCAN+rVV10 spin–orbit single point in our DFT code (108 atoms): 15 s on one H200.", "r²SCAN+rVV10 spin–orbit single point with a search for a lower electronic state in our DFT code, 4 runs (108 atoms): 19 to 37 s each on one H100."]}